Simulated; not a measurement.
{"series": "A molecule parts over two of the surface's atoms (the proton's relay: none; the surface: hydroxylated tetragonal SrTiO₃(001), SrO-ended, with 3.3 OH that bridge two Sr and 3.3 lattice OH per nm²; the atoms to which its halves are drawn: Sr and OH)", "what_changes": "the etchant", "about": "These values are gathered from the members' own records, and the series may have further members that aren't given here. A pair of members is compared in the methods that have both. The methods disagree on it if two put it in opposite orders, each by more than any stated margin, and it's otherwise too close to tell if one is within that margin. Signs are counted likewise. A percentage is null where the mean size is within the margin. Agreement between methods doesn't show that they're right.", "quantities": [{"quantity": "the largest rise on the whole way from the reactants to the products, any desorption included, in eV", "methods_and_checks": ["Plane-wave PAW DFT on slabs in the DFT code, with no zero-point terms. A learned potential proposed the structures, r²SCAN+rVV10 converged them, and any other method is a single point on those. This sort of step hasn't been checked against measurements. Where 17 saddles from the same search were set against experiments, mostly for small molecules on silicon and metals, r²SCAN+rVV10's energy from the gas was off by 0.38 eV on average (70% of their mean size), and too low in 16. RPBE has no dispersion term, so can put a state that dispersion binds, as it does a large adsorbed molecule, far too high. The methods' agreement is therefore also counted without it."], "members": [{"member": "HBr", "note": "No saddle was found. Its own record lists a doubt. Once what leaves is taken away, Br121 moves by 2.5 Å and bonds to Sr101. No path with both motions was calculated, and one may rise higher.", "r²SCAN+rVV10": 0.62, "HSE06-D3(BJ)": 0.57, "rev-vdW-DF2": 0.57, "RPBE": 0.29, "ωB97M-V": 0.61}, {"member": "HCl", "note": "No saddle was found. Its own record lists a doubt. In r²SCAN+rVV10 its surface after the step lies 0.61 eV above the lowest product found, so a better way to the gas may need up to that much less.", "r²SCAN+rVV10": 1.23, "HSE06-D3(BJ)": 1.21, "rev-vdW-DF2": 1.13, "RPBE": 0.67, "ωB97M-V": 1.17}, {"member": "HF", "note": "No saddle was found. Its own record lists a doubt. In r²SCAN+rVV10 its surface after the step lies 0.74 eV above the lowest product found, so a better way to the gas may need up to that much less.", "r²SCAN+rVV10": 1.37, "HSE06-D3(BJ)": 1.33, "rev-vdW-DF2": 1.23, "RPBE": 0.69, "ωB97M-V": 1.3}, {"member": "HI", "note": "No path was found."}], "agreement": {"margin": 0.03, "all methods but RPBE": {"on_each_member's_sign": {"agree": 3, "disagree": 0}, "on_each_pair's_order": {"agree": 3, "disagree": 0}}, "all methods": {"on_each_member's_sign": {"agree": 3, "disagree": 0}, "on_each_pair's_order": {"agree": 2, "disagree": 0, "too_close_to_tell": 1}}, "HSE06-D3(BJ) against r²SCAN+rVV10": {"on_each_member's_sign": {"agree": 3, "disagree": 0}, "on_each_pair's_order": {"agree": 3, "disagree": 0}, "mean_difference": -0.0367, "mean_absolute_difference_as_percent_of_the_mean_size": 3.4, "mean_absolute_difference_in_changes_between_members_as_percent_of_their_mean_size": 4.0}, "rev-vdW-DF2 against r²SCAN+rVV10": {"on_each_member's_sign": {"agree": 3, "disagree": 0}, "on_each_pair's_order": {"agree": 3, "disagree": 0}, "mean_difference": -0.0967, "mean_absolute_difference_as_percent_of_the_mean_size": 9.0, "mean_absolute_difference_in_changes_between_members_as_percent_of_their_mean_size": 12.0}, "ωB97M-V against r²SCAN+rVV10": {"on_each_member's_sign": {"agree": 3, "disagree": 0}, "on_each_pair's_order": {"agree": 3, "disagree": 0}, "mean_difference": -0.0467, "mean_absolute_difference_as_percent_of_the_mean_size": 4.3, "mean_absolute_difference_in_changes_between_members_as_percent_of_their_mean_size": 8.0}, "RPBE against r²SCAN+rVV10": {"on_each_member's_sign": {"agree": 3, "disagree": 0}, "on_each_pair's_order": {"agree": 2, "disagree": 0, "too_close_to_tell": 1}, "mean_difference": -0.523, "mean_absolute_difference_as_percent_of_the_mean_size": 48.8, "mean_absolute_difference_in_changes_between_members_as_percent_of_their_mean_size": 46.7}}}, {"quantity": "the reaction energy, in eV", "methods_and_checks": ["Plane-wave PAW DFT on slabs in the DFT code, with no zero-point terms. A learned potential proposed the structures, r²SCAN+rVV10 converged them, and any other method is a single point on those. This sort of step hasn't been checked against measurements. Where 17 saddles from the same search were set against experiments, mostly for small molecules on silicon and metals, r²SCAN+rVV10's energy from the gas was off by 0.38 eV on average (70% of their mean size), and too low in 16. RPBE has no dispersion term, so can put a state that dispersion binds, as it does a large adsorbed molecule, far too high. The methods' agreement is therefore also counted without it."], "members": [{"member": "HBr", "note": "Its own record lists a doubt.", "r²SCAN+rVV10": -1.27, "HSE06-D3(BJ)": -1.45, "rev-vdW-DF2": -1.13, "RPBE": -1.16, "ωB97M-V": -1.31}, {"member": "HCl", "note": "Its own record lists a doubt. It's to the lowest product found. The path's own is -0.51 eV in r²SCAN+rVV10.", "r²SCAN+rVV10": -1.12, "HSE06-D3(BJ)": -1.25, "rev-vdW-DF2": -1.02, "RPBE": -1.05, "ωB97M-V": -1.15}, {"member": "HF", "note": "Its own record lists a doubt. It's to the lowest product found. The path's own is -0.06 eV in r²SCAN+rVV10.", "r²SCAN+rVV10": -0.8, "HSE06-D3(BJ)": -0.75, "rev-vdW-DF2": -0.75, "RPBE": -0.82, "ωB97M-V": -0.79}, {"member": "HI", "note": "Its own record lists a doubt.", "r²SCAN+rVV10": -1.32, "HSE06-D3(BJ)": -1.58, "rev-vdW-DF2": -1.15, "RPBE": -1.16, "ωB97M-V": -1.36}], "agreement": {"margin": 0.03, "all methods but RPBE": {"on_each_member's_sign": {"agree": 4, "disagree": 0}, "on_each_pair's_order": {"agree": 5, "disagree": 0, "too_close_to_tell": 1}}, "all methods": {"on_each_member's_sign": {"agree": 4, "disagree": 0}, "on_each_pair's_order": {"agree": 5, "disagree": 0, "too_close_to_tell": 1}}, "HSE06-D3(BJ) against r²SCAN+rVV10": {"on_each_member's_sign": {"agree": 4, "disagree": 0}, "on_each_pair's_order": {"agree": 6, "disagree": 0}, "mean_difference": -0.13, "mean_absolute_difference_as_percent_of_the_mean_size": 13.7, "mean_absolute_difference_in_changes_between_members_as_percent_of_their_mean_size": 57.3}, "rev-vdW-DF2 against r²SCAN+rVV10": {"on_each_member's_sign": {"agree": 4, "disagree": 0}, "on_each_pair's_order": {"agree": 5, "disagree": 0, "too_close_to_tell": 1}, "mean_difference": 0.115, "mean_absolute_difference_as_percent_of_the_mean_size": 10.2, "mean_absolute_difference_in_changes_between_members_as_percent_of_their_mean_size": 23.4}, "ωB97M-V against r²SCAN+rVV10": {"on_each_member's_sign": {"agree": 4, "disagree": 0}, "on_each_pair's_order": {"agree": 6, "disagree": 0}, "mean_difference": -0.025, "mean_absolute_difference_as_percent_of_the_mean_size": 2.7, "mean_absolute_difference_in_changes_between_members_as_percent_of_their_mean_size": 9.4}, "RPBE against r²SCAN+rVV10": {"on_each_member's_sign": {"agree": 4, "disagree": 0}, "on_each_pair's_order": {"agree": 5, "disagree": 0, "too_close_to_tell": 1}, "mean_difference": 0.08, "mean_absolute_difference_as_percent_of_the_mean_size": 8.0, "mean_absolute_difference_in_changes_between_members_as_percent_of_their_mean_size": 33.9}}}]}